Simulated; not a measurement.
{"fragment": "CH3CHCH2", "formula": "C3H6", "covered_by": "Si*, 25 in the cell, or 15.8 a nm²", "face": "PtSi(011)", "about": "Part of a network of reactions for the thermal atomic layer deposition of PtSi on itself. The slab was cut from the crystal at rev-vdW-DF2's lattice (a = 5.657, b = 3.626, c = 5.967 Å), and is 8.2 Å thick, with its lowest 50% of atoms held and Si outermost. In rev-vdW-DF2 it had the lowest surface energy of 37 endings of 9 low-index faces that aren't polar, each in its smallest cell, at chemical potentials midway between those of the film's equilibria with its two neighbouring solids. In rev-vdW-DF2's tests of this slab with Cl, CO and an adatom, a finer k-mesh than the energies' moved an energy of adsorption by up to 0.02 eV (1.4%), and more held layers by 0.11 eV (9.7%), where the percentages are of those energies' mean size.", "method": "Plane-wave PAW DFT in our DFT code. rev-vdW-DF2 made the structures and vibrations, from starts that learned potentials proposed, and r²SCAN+rVV10, optB88-vdW and RPBE are single points on those structures. optB88-vdW is close kin to rev-vdW-DF2, so their agreement shows little. RPBE has no dispersion, so it binds large fragments too weakly, to the slab and to each other. A star marks what is adsorbed. Energies are electronic, with no zero-point energy unless they say so. PET-MAD ran with D3 dispersion. The slab is Pt48Si48, with its lowest 48 atoms held, in a cell of 1.58 nm² by 27.5 Å, with a dipole correction. Its k-mesh is 2×2 shifted for structures and 2×2 shifted for energies, which are extrapolated from a Gaussian smearing of 0.2 eV. Each energy had a search for lower electronic states. rev-vdW-DF2's also tested for a magnet, and the other methods have spin only where it found one. In a bond or a structure the slab's atoms are marked (s) and the layer's (l), and z is from the slab's highest atom under the layer alone. Atoms count as bonded within 1.22 times the sum of their covalent radii plus 0.1 Å, and hollows of different stacking aren't told apart. Wavenumbers are with the slab held still, so by the reduced mass the stretch of a bond to one of its atoms is too low, by up to about half where that atom is much the lighter. The layer is held still too, so the stretch of a heavy atom's bond to one of its light atoms can be several times too low. The layer serves as the surface. Its atoms stay near their places in the lowest arrangement found in which all touch the slab, and none of the slab's moves by over about 1.8 Å. Each energy is taken against that layer alone. Whatever the equation names is added to the whole layer. Whether such a layer would form, or last at a process's temperature, isn't tested here.", "the_layer_alone_in_rev-vdW-DF2": {"copies_by_their_bonds": {"Si to 1 Pt and 1 Si": 13, "Si to 1 Si": 7, "Si to 1 Pt and 2 Si": 2, "Si to 2 Pt and 1 Si": 2, "no bond to the slab": 1}, "contacts_of_bonding_length_between_copies": {"Si–Si": 39}, "it_rebuilds_the_face": "It moves atoms of the slab by up to about 0.8 Å."}, "known_errors": ["Against 9 binding energies of H, O and small molecules on Ru, Rh and Ir, derived from measurements, the mean absolute error was 0.33 eV (29% of the mean size) in rev-vdW-DF2, 0.49 (43%) in r²SCAN+rVV10, 0.33 (29%) in optB88-vdW and 0.29 (25%) in RPBE. In rev-vdW-DF2, all of them were too strong. RPBE's error is mostly that of NH₃ and two alkanes, which it binds too weakly or not at all. In rev-vdW-DF2, 7 differences between them of over 0.2 eV (0.61 on average) were 25% off, and 100% had the right sign. So rev-vdW-DF2 missed our pass mark (0.2 eV and 25%, with differences under 50% off and 85% right in sign). Trends between faces are barely tested. No measured case had a halogen, a precursor or a large ligand, or was on Mo or a compound.", "That check is of clean faces. Among spectators only two values were checked, water's binding among O on Ru and CO's barrier to burning among O on Rh (with 0.44 of a layer, against the measured 0.5), and the mean absolute error was 0.18 eV (20% of the mean size) in rev-vdW-DF2, 0.33 (37%) in r²SCAN+rVV10, 0.18 (21%) in optB88-vdW and 0.27 (30%) in RPBE. These are too few for a pass.", "A lower arrangement may exist. A fragment that is no step's reactant has seldom had such a start.", "Of 161 random states and tops on covered faces, a search twice as long from another seed found one lower by over 0.1 eV for 29 (18%), by 1.12 eV at most, and only a higher one for 25. It found one for 1 of the 2 that had none.", "In 14 random cases with no spin in the narrower cells, VASP's r²SCAN+rVV10 gave the saddles' heights over their two ends within 0.008 eV of this program's on average (1.0% of their mean size), and 0.04 eV at worst."], "search": "The learned potential PET-MAD relaxed 112 starts, and then 64 changes to the lowest. Another learned potential relaxed the lowest again, with more starts. DFT relaxed 3 of the proposed structures.", "reaction": "CH3CHCH2(g) → CH3CHCH2*", "its_energy_eV": {"covered": {"rev-vdW-DF2": -1.81, "r²SCAN+rVV10": -2.03, "optB88-vdW": -1.96, "RPBE": -1.0, "range": "1.03 eV, 61% of their mean size (0.22 eV without RPBE)", "signs": "agree"}, "clean": {"rev-vdW-DF2": -1.72, "r²SCAN+rVV10": -2.05, "optB88-vdW": -1.71, "RPBE": -1.1}}, "rise_from_the_clean_face_eV": {"rev-vdW-DF2": -0.09, "r²SCAN+rVV10": 0.03, "optB88-vdW": -0.25, "RPBE": 0.09, "range": "0.34 eV, 296% of their mean size (0.28 eV without RPBE)", "signs": "differ, but only by RPBE's"}, "in_rev-vdW-DF2": {"bonded": "C to 1 Si (×2)", "bonded_on_the_clean_face": "C to 1 Si (×2)", "bonds_to_the_slab_Å": {"C1–Si(l)": [1.91], "C4–Si(l)": [1.92]}, "own_bonds_Å": {"C1–H2": 1.1, "C1–H3": 1.11, "C1–C4": 1.54, "C4–H5": 1.11, "C4–C6": 1.53, "C6–H7": 1.1, "C6–H8": 1.1, "C6–H9": 1.1}, "bader_charge_e": -1.22, "bader_charges_e": {"C1": -0.67, "H2": 0.02, "H3": 0.02, "C4": -0.6, "H5": 0.0, "C6": 0.03, "H7": -0.0, "H8": -0.0, "H9": -0.01}, "work_function_eV": {"the_layer_alone": 4.58, "with_it": 4.27}, "structure_Å": "C1 0.00 0.00 3.67; H2 -0.48 -0.99 3.71; H3 -0.45 0.59 4.49; C4 1.51 -0.17 3.92; H5 1.96 0.83 4.08; C6 1.76 -1.03 5.17; H7 1.38 -2.05 5.03; H8 2.84 -1.10 5.40; H9 1.25 -0.59 6.05; Si(l) -0.63 0.82 2.06; Si(l) 2.41 -0.80 2.35"}, "doubts": ["Some of these results are doubtful; see the notes after them."], "notes_on_the_results": {"doubts": ["CH3CHCH2* moves an atom of the slab or the layer by 1.31 Å, so it doesn't simply lie on the face as that was cut."]}, "run_times": ["a search for a fragment's layers with the learned potential PET-MAD (124 atoms): 2,722 s on 16 vCPUs (AMD EPYC).", "anneals by molecular dynamics, and relaxations with a learned potential, and not DFT (121 atoms): 119 s on one shared H100.", "relaxations with a learned potential, and not DFT, 2 runs (121 to 130 atoms): 1 to 29 s each on one shared H100.", "rev-vdW-DF2 relaxation of a slab in our DFT code, 8 runs (121 to 130 atoms): 138 to 433 s each on 16 vCPUs (AMD EPYC, Intel Xeon).", "rev-vdW-DF2 single point on a slab in our DFT code, with a search for lower electronic states, 4 runs (121 to 130 atoms): 43 to 519 s each on 16 vCPUs (AMD EPYC, Intel Xeon).", "a search for a fragment's poses with the learned potential PET-MAD (130 atoms): 803 s on 16 vCPUs (AMD EPYC).", "r²SCAN+rVV10 single point on a slab in our DFT code, with a search for lower electronic states, 2 runs (121 to 130 atoms): 398 to 636 s each on 16 vCPUs (Intel Xeon).", "optB88-vdW single point on a slab in our DFT code, with a search for lower electronic states, 2 runs (121 to 130 atoms): 41 to 63 s each on 16 vCPUs (AMD EPYC).", "RPBE single point on a slab in our DFT code, with a search for lower electronic states, 2 runs (121 to 130 atoms): 57 to 62 s each on 16 vCPUs (Intel Xeon).", "rev-vdW-DF2 force constants of an adsorbate by finite differences in our DFT code, 2 runs (130 atoms): 935 to 1,375 s each on 16 vCPUs (Intel Xeon)."]}